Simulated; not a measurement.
{"formula": "Cd3As2", "space_group": "P4_2/nmc", "property": "Bader charges", "method": {"name": "r²SCAN+rVV10, with Bader's analysis of the density", "program": "our DFT code", "known_error": "In our tests on over 100 crystals, our DFT code's and VASP's mean charges of an element differed by 0.01 e in the median, and by about 0.3 e at most, in perchlorates, where our DFT code's match a calculation with all the electrons."}, "notes": ["Sites are numbered by element in the order of the structure's list, and are given only where an element's atoms differ by 0.05 e or more.", "A Bader charge is not an oxidation state: in a salt it's usually smaller, and in an alloy it also counts how the atoms share the space.", "Our own script averages the atoms' charges, and gives any maximum of the density on a bond between two like atoms of a non-metal or metalloid to those atoms.", "Electrons between the atoms, as in an electride, count as an atom's unless the density has a maximum there."], "caution": "The crystal's structure or ground state is in some doubt; see the notes after the results.", "structure": {"origin_choice": 2, "cell": {"a": 8.999, "c": 12.628}, "sites": [["Cd", "8g", 0.25, 0.0336, 0.1299], ["Cd", "8g", 0.25, 0.508, 0.397], ["Cd", "8g", 0.25, 0.529, 0.8526], ["As", "4c", 0.75, 0.25, 0.0089], ["As", "4d", 0.25, 0.25, 0.4903], ["As", "8f", 0.0074, 0.9926, 0.25]], "relaxed_in": "r²SCAN+rVV10", "starting_structure": "a calculated one from the Materials Project"}, "values": {"mean_charges_e": {"Cd": 0.56, "As": -0.85}, "charges_of_unlike_sites_e": {"As1": -0.82, "As2": -0.84, "As3": -0.87}, "mean_basin_volumes_Å3": {"Cd": 22.9, "As": 29.6}}, "ground_state": {"method": "r²SCAN+rVV10", "program": "our DFT code", "energy_above_hull_meV_per_atom": 0, "magnetic_order": "none"}, "notes_on_the_results": {"notes": ["The remaining notes are on the crystal's structure and ground state.", "The ground state's bands, in r²SCAN+rVV10, touch or overlap only slightly, and that functional can close a real gap."]}, "run_times": {"this_property": ["Our DFT code, r²SCAN+rVV10 single point with Bader charges (40 atoms, 96 k-points): 1.9 min on 16 vCPUs (Intel Xeon)."]}}